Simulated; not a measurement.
{"formula": "Sr2Y2Sn2S", "space_group": "I4/mmm", "property": "relaxed structure and formation energy", "method": {"name": "r²SCAN", "program": "dft", "known_error": "On alloys and other crystals with few anions or none in our tests, it missed measured formation enthalpies by 0.05 eV per atom and volumes by 1.5% on average. Its competing phases and elements may have used any of our builds. Put on one zero, their energies agreed within 0.13 meV per atom in nine of ten, but about one magnetic run in fifty ended in another state."}, "notes": ["A learned potential took the relaxation's first steps, and DFT finished it. No distortion of lower symmetry was looked for, except any that an order of spins or orbitals brings, so the crystal may be unstable against one.", "The values with spin–orbit coupling rest on a further run, with no atom moved. All the others leave it out.", "The hull is built from a list of measured and predicted phases of these elements, in the same method. Most of those were relaxed by a learned potential and then loosely by DFT, which in a few left the potential's cell as it was.", "In our tests the cohesive energies of 22 transition metals missed by 0.4 eV per atom on average, and a compound carries its elements' errors in proportion.", "The states at the Fermi level are averaged over about 0.1 eV.", "Our list of phases has no other structure of this formula, so none was compared."], "structure": {"cell": {"a": 5.158, "c": 17.227}, "sites": [["Sr", "4e", 0, 0, 0.1766], ["Y", "4c", 0, 0.5, 0], ["Sn", "4e", 0, 0, 0.3769], ["S", "2a", 0, 0, 0]], "relaxed_in": "r²SCAN", "before_relaxation": {"source": "a calculated one from the Alexandria database", "space_group": "I4/mmm", "cell": {"a": 5.167, "c": 17.285}, "sites": [["Sr", "4e", 0, 0, 0.1766], ["Y", "4c", 0, 0.5, 0], ["Sn", "4e", 0, 0, 0.3767], ["S", "2a", 0, 0, 0]]}}, "values": {"formation_energy_eV_per_atom": -1.232, "energy_above_hull_meV_per_atom": 87, "cohesive_energy_eV_per_atom": 4.28, "band_gap_eV": 0.0, "states_at_fermi_level_per_eV_per_atom": 0.18, "unenhanced_sommerfeld_coefficient_mJ_per_K2_per_mol_of_atoms": 0.42, "density_g_per_cm3": 4.51, "volume_Å3_per_atom": 32.74, "magnetic_order": "none", "formation_energy_with_spin_orbit_eV_per_atom": -1.235, "band_gap_with_spin_orbit_eV": 0.0, "states_at_fermi_level_with_spin_orbit_per_eV_per_atom": 0.17, "dimensions_of_bonding": 3, "is_polar": false, "nearest_neighbours_Å": {"Y–S": 2.58, "Sr–S": 3.04, "Y–Sn": 3.34}, "neighbours": {"Sr": "1 S at 3.04 Å and 5 Sn (1 at 3.45 and 4 at 3.76 Å)", "Y": "2 S at 2.58 Å (180° apart), 4 Sn at 3.34 Å and 4 Y at 3.65 Å", "Sn": "4 Y at 3.34 Å and 5 Sr (1 at 3.45 and 4 at 3.76 Å)", "S": "4 Y at 2.58 Å and 2 Sr at 3.04 Å [SY₄Sr₂ octahedron]"}, "shortest_distances_of_other_pairs_Å": {"Sr–Y": 3.99}, "lowest_mixture_of_other_formulas": [{"formula": "Y5Sn3S", "space_group": "P6_3/mcm", "share_of_atoms": 0.429, "formation_energy_eV_per_atom": -1.273, "structure_is_by_analogy": true}, {"formula": "Sr2Sn", "space_group": "Pnma", "share_of_atoms": 0.238, "formation_energy_eV_per_atom": -0.753, "structure_is_from": "the Materials Project"}, {"formula": "SrS", "space_group": "Fm-3m", "share_of_atoms": 0.191, "formation_energy_eV_per_atom": -2.464, "structure_is_from": "the Materials Project"}, {"formula": "Sr2Y3Sn4", "space_group": "P2_1/c", "share_of_atoms": 0.143, "formation_energy_eV_per_atom": -0.874, "structure_is_by_analogy": true}], "energy_above_that_mixture_meV_per_atom": 87}, "notes_on_the_results": {"notes": ["The formation energy is relative to fcc Sr (ferromagnetic in r²SCAN, unlike the real metal; the moments lower that metal by about 8 meV per Sr atom), hcp Y (ferromagnetic in r²SCAN, unlike the real metal; the moments lower that metal by about 40 meV per Y atom), grey Sn and orthorhombic S₈.", "No moments survive from a start with parallel spins.", "It has no gap, as the valence and conduction bands overlap, by at least 0.51 eV.", "With spin–orbit coupling it has no gap, as the valence and conduction bands overlap by at least 0.42 eV. Without it there is none, as they overlap by at least 0.51 eV. The two overlaps come from different k-points, so a change in them needn't all be the coupling's."]}, "run_times": {"relaxation_and_ground_state": ["The learned potential PET-MAD, first guess at the structure, which DFT may not use (7 atoms): 13 s on 4 vCPUs (AMD EPYC).", "r²SCAN single point, 4 runs (7 atoms): from 6 s (147 k-points, light settings) to 13 s (392 k-points) on 4 vCPUs (AMD EPYC), summing to 36 s.", "r²SCAN relaxation (7 atoms, 147 k-points, 5 steps): 14 s on 4 vCPUs (AMD EPYC).", "r²SCAN single point with band energies, 3 runs (7 atoms, 243 k-points): from 10 s (bands at 11 k-points) to 17 s (bands at 111 k-points) on 4 vCPUs (AMD EPYC), summing to 39 s.", "r²SCAN single point with band energies (7 atoms, 243 k-points, bands at 280 k-points): 7 s on 16 vCPUs (AMD EPYC).", "r²SCAN single point with density of states (7 atoms, 147 k-points, 1,176-point k-mesh for the density of states): 22 s on 4 vCPUs (AMD EPYC).", "r²SCAN+SOC single point with density of states (7 atoms, 147 k-points, 1,176-point k-mesh for the density of states): 19 s on 16 vCPUs (AMD EPYC).", "r²SCAN+SOC single point with band energies (7 atoms, 147 k-points, bands at 12 k-points): 11 s on 16 vCPUs (AMD EPYC).", "Together these used 18 vCPU-minutes."]}}